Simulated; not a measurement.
{"material": "amorphous Al₅₄B₂₆Si₂₀ oxynitride with 50% N", "nominal_atomic_percent": {"Al": 23.68, "B": 11.4, "N": 28.07, "O": 28.07, "Si": 8.77}, "how_its_cells_were_made": "The learned potential PET-MAD-S 1.6 cooled 6 melts of about 101 atoms (starting temperature 3800 to 4300 K) at 110 to 120 K/ps, with its pressure corrected to DFT's, to 45% of their starting temperature, and then to 300 K in a few ps. VASP, in r²SCAN+rVV10 without spin, then relaxed each glass's atoms and volume at 0 K. Springs kept the hot anions from pairing. So fast a quench leaves more disorder than a real glass has, and the composition may really crystallise or unmix.", "caution": "Some of these results are doubtful; see the notes after them.", "cell": "Number 6 of 6. One cell's values scatter about the glass's.", "atoms_in_the_cell": {"Al": 23, "B": 11, "N": 28, "O": 27, "Si": 9}, "structure": {"method": "A learned potential's quench, last relaxed in r²SCAN+rVV10 by our DFT code.", "cubic_cell_side_angstrom": 10.079, "positions_angstrom": {"Al": [[5.7, 5.05, 9.68], [0.26, 7.74, 5.4], [8.73, 5.72, 3.61], [5.43, 4.97, 7.03], [2.27, 3.13, 9.67], [1.24, 1.26, 7.55], [9.91, 8.6, 9.22], [6.06, 9.52, 6.17], [4.54, 1.73, 4.76], [7.1, 7.62, 4.25], [6.07, 4.28, 2.95], [6.27, 10.04, 3.06], [2.66, 3.73, 2.55], [2.38, 6.08, 6.19], [4.86, 2.18, 0.99], [6.88, 7.74, 9.0], [0.74, 0.85, 1.23], [1.3, 6.42, 2.96], [4.8, 7.48, 6.99], [5.12, 9.8, 9.37], [0.93, 3.71, 5.37], [1.18, 1.01, 4.46], [1.16, 5.84, 0.53]], "B": [[8.6, 9.81, 7.63], [3.21, 9.83, 5.92], [9.07, 9.47, 4.1], [3.84, 6.14, 1.85], [8.32, 3.23, 4.34], [8.53, 4.82, 8.49], [7.91, 1.44, 6.12], [9.87, 3.1, 9.86], [8.94, 6.86, 1.05], [0.86, 4.6, 8.1], [3.37, 0.38, 2.17]], "N": [[2.39, 9.93, 7.07], [7.55, 7.02, 0.62], [9.1, 3.4, 1.04], [4.77, 1.44, 9.41], [4.12, 5.51, 5.89], [5.7, 6.36, 8.34], [9.62, 6.66, 2.28], [2.58, 6.88, 1.47], [2.53, 3.55, 4.39], [0.73, 1.87, 2.78], [1.65, 8.64, 9.44], [7.63, 0.29, 6.78], [8.22, 2.51, 5.51], [1.21, 4.63, 1.98], [2.26, 9.83, 1.7], [1.19, 4.82, 6.8], [6.02, 3.68, 1.07], [4.03, 5.16, 2.86], [0.22, 9.5, 4.62], [8.73, 6.8, 5.11], [9.56, 4.04, 4.03], [9.71, 4.04, 8.7], [7.85, 9.21, 3.68], [6.45, 7.61, 5.98], [6.9, 6.0, 3.15], [0.79, 2.07, 9.84], [1.62, 6.75, 4.67], [4.49, 1.04, 2.46]], "O": [[7.44, 3.28, 3.32], [3.3, 3.09, 1.0], [5.02, 6.3, 1.03], [4.76, 1.87, 6.56], [8.46, 5.98, 7.78], [4.2, 8.68, 0.2], [6.89, 4.91, 6.11], [8.36, 8.58, 8.3], [3.05, 7.25, 7.46], [6.74, 9.4, 10.01], [2.69, 2.46, 8.08], [7.09, 0.97, 1.85], [0.6, 7.86, 7.17], [4.24, 8.93, 5.82], [9.88, 6.9, 10.01], [5.54, 8.95, 7.91], [7.43, 4.37, 9.25], [7.72, 1.78, 9.67], [5.77, 8.28, 2.67], [5.82, 0.5, 4.68], [9.34, 9.88, 0.6], [5.09, 3.4, 4.28], [1.82, 4.85, 9.23], [2.98, 0.65, 4.83], [4.89, 3.87, 8.36], [9.84, 0.21, 8.0], [0.86, 2.0, 5.95]], "Si": [[7.65, 6.33, 6.35], [7.53, 3.2, 0.43], [7.79, 0.42, 0.52], [1.99, 8.46, 7.79], [0.03, 3.42, 2.47], [3.89, 4.56, 4.52], [6.37, 6.99, 1.85], [2.7, 8.48, 0.66], [4.36, 2.3, 8.03]]}}, "density": {"method": "The volume that VASP's r²SCAN+rVV10 gave after the learned potential's quench.", "known_error": "It was 4% from the measured density (root mean square) in 45 oxide glasses and dense films.", "g_per_cm3": 2.95}, "thermal_conductivity": {"method": "Calculated by the harmonic theory of Allen and Feldman, in r²SCAN+rVV10 without spin, by our plane-wave PAW DFT code. That relaxed the cell's atoms again at its volume, to 0.003 eV/Å, and found its force constants by perturbation theory, at 500 eV and Γ. They were interpolated to 4×4×4 wavevectors, with the long-ranged forces of the Born charges. A mode's diffusivity sums its couplings to the others by the heat flux, and we gave that sum's delta function a Gaussian's standard deviation of 1.7 meV, which is four spacings of the lower half of the modes. The modes have Bose–Einstein statistics, and the structure is frozen at every temperature. Anharmonicity, the long free paths of sound waves, any electrons' heat and a film's interfaces are left out.", "known_error": "It usually reads low, and it failed its check on films. For about 55 bulk oxide glasses at room temperature, it gave a median 0.8 of the measured value, and 0.65 to 1.1 for eight in ten. About a quarter of those were measured as diffusivities, which we multiplied by our own heat capacities. For 19 oxide and nitride films the median was 0.8 too, but that range was 0.5 to 1.6, and it predicted the changes between one laboratory's films no better than assuming none. In–Zn and In–Ga–Zn oxides read 0.45 to 0.75, and no oxide of Hf or Zr could be checked. Other temperatures are nearly unchecked, and the cold values can be much lower still, as Si₃N₄'s was at 100 K.", "cautions": ["Some of these results are doubtful; see the notes after them."], "at_300_k_w_per_m_k": 1.38, "along_x_y_and_z_at_300_k_w_per_m_k": [1.38, 1.33, 1.43], "by_temperature_w_per_m_k": {"100 K": 0.559, "150 K": 0.864, "200 K": 1.09, "250 K": 1.26, "300 K": 1.38, "400 K": 1.54, "500 K": 1.63, "600 K": 1.69}, "notes_on_the_results": {"cautions": ["In this cell, halving or doubling the Gaussian changes the value at 100 K by 10%."]}}, "dielectric_response": {"method": "Perturbation theory in r²SCAN+rVV10 by our DFT code, on a shifted 2×2×2 mesh, with the ions' part from the harmonic modes at Γ. One soft mode can dominate that part in a cell.", "known_error": "These weren't themselves checked against measurements. In 356 oxide cells both constants were a median 2% above those of a method in VASP, whose static constant erred by about 25% against measured oxides. That one was 1.6 to 1.8 times too high for five of nine films with much La or Zr, and only 0.4 to 0.6 of the four highest measured constants, those of Nb₂O₅, SrTa₂O₆, LaLuO₃ and a bismuth borate.", "electronic_dielectric_constant": 3.47, "static_dielectric_constant": 10.5, "mean_born_charges_e": {"Al": 2.86, "B": 2.01, "N": -2.27, "O": -1.96, "Si": 3.17}}, "notes_on_the_results": {"caution": ["In this cell, as last relaxed in r²SCAN+rVV10 by our DFT code, boron has only two neighbours within 2 Å at 3 of 11 sites. The learned potential's fast quench often leaves such atoms, which a real glass needn't have. In r²SCAN+rVV10, cells with them typically have a harmonic mode at 1,800 to 2,100 cm⁻¹, which cells without them lack."]}, "run_times": ["r²SCAN+rVV10 relaxation, perturbation theory with a field and Allen–Feldman sums in our DFT code (98 atoms): 385 s on 16 vCPUs (AMD EPYC)."]}